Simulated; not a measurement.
{"series": "Cl between two crystals of Cu(111)", "what_changes": "its amount", "about": "These values are gathered from the members' own records, and the series may have further members that aren't given here. A pair of members is compared in the methods that have both. The methods disagree on it if two put it in opposite orders, each by more than any stated margin, and it's otherwise too close to tell if one is within that margin. Signs are counted likewise. A percentage is null where the mean size is within the margin. Agreement between methods doesn't show that they're right.", "quantities": [{"quantity": "the specific resistance at 300 K, in fΩ m²", "methods_and_checks": ["Landauer transmission at zero bias between perfect leads, by plane-wave DFT, with every method on one structure. The value is 1/G − (1/G₁ + 1/G₂)/2, where G₁ and G₂ are the ballistic conductances of the two leads alone. A join with foreign atoms is in the lowest form that was found with the conductors' faces free to rearrange, and not as a process would leave it. Leads of one conductor are aligned or twinned, so their clean join has no ordinary grain boundary and little or no resistance, whereas two conductors' has its own. Its values can differ twofold between nearly tied forms, or between repeats. This method missed its lab check. On sharp joins of 27 pairs of elemental metals, the main method differed from the resistances measured in cold, mostly sputtered multilayers by a factor of 1.8 on average, with 16 too high, and several off by over threefold. A magnet counted by a quarter of the sum of its two spins' resistances. Without the 4 pairs that mix most in those samples the mean factor was 1.6. Where two pairs' measurements differ by over 75%, it ordered them rightly 83% of the time. Through a layer of h-BN it was many orders of magnitude under the one measurement, whose transferred sheet may not have been in clean contact. We found no usable measurement for a conducting liner, a residue or a compound's join."], "members": [{"member": "about 3 Cl atoms per nm²", "note": "It has 3.0 per nm². From the bottom up, the repeat's layers of atoms around the Cl are 12 Cu / 9 Cu + 2 Cl / 12 Cu / 12 Cu, with 2.1, 2.1 and 2.1 Å between their mean heights. The plane there that the fewest bonds between the leads' atoms cross has 71% as many as in the lower crystal, counting a bond as fading from 2.6 to 2.91 Å. Other forms, in r²SCAN: 0.458 (0.00 J/m² higher) and 0.441 (0.02 J/m² higher).", "r²SCAN": 0.393, "PBEsol": 0.374, "LAK": 0.411}, {"member": "about 7.5 Cl atoms per nm²", "note": "It has 7.5 per nm². From the bottom up, the repeat's layers of atoms around the Cl are 12 Cu / 12 Cu / 5 Cl / 12 Cu / 12 Cu, with 2.0, 2.2, 2.3 and 2.0 Å between their mean heights. One plane there is crossed by no bond of under 2.91 Å between the leads' atoms. Other forms, in r²SCAN: 3.44 (0.01 J/m² higher) and 3.88 (0.02 J/m² higher).", "r²SCAN": 3.69, "PBEsol": 2.92, "LAK": 4.34}, {"member": "about 12 Cl atoms per nm²", "note": "It has 12.0 per nm². From the bottom up, the repeat's layers of atoms around the Cl are 12 Cu / 12 Cu / 4 Cl / 4 Cl / 12 Cu / 12 Cu, with 2.0, 1.8, 2.8, 1.8 and 2.0 Å between their mean heights. One plane there is crossed by no bond of under 2.91 Å between the leads' atoms. In r²SCAN, PBEsol and LAK: under 1% of the channels pass, so this is tunnelling, for which the method gives only trends and orders of magnitude. Other forms, in r²SCAN: 191 (0.01 J/m² higher) and 195 (0.02 J/m² higher).", "r²SCAN": 182.0, "PBEsol": 129.0, "LAK": 200.0}], "agreement": {"margin": 0.02, "all methods": {"on_each_member's_sign": {"agree": 3, "disagree": 0}, "on_each_pair's_order": {"agree": 3, "disagree": 0}}, "PBEsol against r²SCAN": {"on_each_member's_sign": {"agree": 3, "disagree": 0}, "on_each_pair's_order": {"agree": 3, "disagree": 0}, "mean_difference": -17.9, "mean_absolute_difference_as_percent_of_the_mean_size": 28.9, "mean_absolute_difference_in_changes_between_members_as_percent_of_their_mean_size": 29.2}, "LAK against r²SCAN": {"on_each_member's_sign": {"agree": 3, "disagree": 0}, "on_each_pair's_order": {"agree": 3, "disagree": 0}, "mean_difference": 6.22, "mean_absolute_difference_as_percent_of_the_mean_size": 10.0, "mean_absolute_difference_in_changes_between_members_as_percent_of_their_mean_size": 9.9}}}, {"quantity": "the least work of separation that was found, with the foreign atoms free to take either face, in J/m²", "methods_and_checks": ["Plane-wave DFT, at 0 K, with the other methods as single points. A join with foreign atoms is in the lowest form that was found with the conductors' faces free to rearrange, and not as a process would leave it. Leads of one conductor are aligned or twinned, so their clean join has no ordinary grain boundary and little or no resistance, whereas two conductors' has its own. Its values can differ twofold between nearly tied forms, or between repeats. The work of separation is the least that was found for a cut at the join, with the foreign atoms free to take any place on either face, so a fast crack may need more. The leads' atoms only relax after each such move, though that can rebuild a face. None comes from or goes to the bulk on parting, so the faces keep any vacancies of the join. Works of adhesion missed our lab check, on 12 similar pairs, nearly all with Cu. Clean cells at 0 K differed from the measurements, most of which were made hot, by 99% of their size on average (10 too high)."], "members": [{"member": "about 3 Cl atoms per nm²", "note": "It has 3.0 per nm². From the bottom up, the repeat's layers of atoms around the Cl are 12 Cu / 9 Cu + 2 Cl / 12 Cu / 12 Cu, with 2.1, 2.1 and 2.1 Å between their mean heights. The plane there that the fewest bonds between the leads' atoms cross has 71% as many as in the lower crystal, counting a bond as fading from 2.6 to 2.91 Å.", "r²SCAN": 1.85, "PBEsol": 2.05, "RPBE": 1.1}, {"member": "about 7.5 Cl atoms per nm²", "note": "It has 7.5 per nm². From the bottom up, the repeat's layers of atoms around the Cl are 12 Cu / 12 Cu / 5 Cl / 12 Cu / 12 Cu, with 2.0, 2.2, 2.3 and 2.0 Å between their mean heights. One plane there is crossed by no bond of under 2.91 Å between the leads' atoms. A small or negative work, as in RPBE, is unsure, since these methods have no long-range dispersion and only r²SCAN relaxed the gap. A negative one can mean that the rearranged halves lie lower, or that the faces repel at that gap in that method.", "r²SCAN": 0.26, "PBEsol": 0.26, "RPBE": -0.12}, {"member": "about 12 Cl atoms per nm²", "note": "It has 12.0 per nm². From the bottom up, the repeat's layers of atoms around the Cl are 12 Cu / 12 Cu / 4 Cl / 4 Cl / 12 Cu / 12 Cu, with 2.0, 1.8, 2.8, 1.8 and 2.0 Å between their mean heights. One plane there is crossed by no bond of under 2.91 Å between the leads' atoms. A small or negative work, as in r²SCAN, PBEsol and RPBE, is unsure, since these methods have no long-range dispersion and only r²SCAN relaxed the gap. A negative one can mean that the rearranged halves lie lower, or that the faces repel at that gap in that method.", "r²SCAN": 0.04, "PBEsol": 0.02, "RPBE": -0.03}], "agreement": {"margin": 0.05, "all methods": {"on_each_member's_sign": {"agree": 1, "disagree": 1, "too_close_to_tell": 1}, "on_each_pair's_order": {"agree": 2, "disagree": 1}}, "PBEsol against r²SCAN": {"on_each_member's_sign": {"agree": 2, "disagree": 0, "too_close_to_tell": 1}, "on_each_pair's_order": {"agree": 3, "disagree": 0}, "mean_difference": 0.06, "mean_absolute_difference_as_percent_of_the_mean_size": 10.2, "mean_absolute_difference_in_changes_between_members_as_percent_of_their_mean_size": 12.2}, "RPBE against r²SCAN": {"on_each_member's_sign": {"agree": 1, "disagree": 1, "too_close_to_tell": 1}, "on_each_pair's_order": {"agree": 2, "disagree": 1}, "mean_difference": -0.4, "mean_absolute_difference_as_percent_of_the_mean_size": 55.8, "mean_absolute_difference_in_changes_between_members_as_percent_of_their_mean_size": 37.6}}}]}